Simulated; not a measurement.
{"formula": "FePt", "space_group": "P4/mmm", "property": "relaxed structure and ground state", "method": {"name": "AM05", "program": "VASP 6.6.1", "in_general": "The crystal is relaxed with density functional theory in VASP, a plane-wave PAW code, using AM05, a GGA functional, with spin. DFT starts from a learned potential's guess (PET-MAD or PET-OMat) where that lies near the starting structure, and from the starting structure too where the guess goes far. A few collinear magnetic orders are tried wherever a moment survives, and the relaxation keeps the starting symmetry unless such an order lowers it. All this is at 0 K, for perfectly ordered crystals, without zero-point energy, spin–orbit coupling, a Hubbard U or long-range dispersion forces. VASP gives the energies, forces and stresses, and our own optimiser moves the atoms and the cell, with the stress corrected for the finite cutoff."}, "values": {"volume_Å3_per_atom": 13.26, "density_g_per_cm3": 15.71, "formation_energy_eV_per_atom": -0.185, "band_gap_eV": 0.0, "magnetic_order": "antiferromagnetic", "net_spin_moment_μB_per_formula_unit": 0.0, "largest_atomic_spin_moment_μB": 2.87}, "structure": {"cell": {"a": 2.706, "c": 3.622}, "sites": [["Fe", "1a", 0, 0, 0], ["Pt", "1d", 0.5, 0.5, 0.5]], "relaxed_in": "AM05", "starting_structure": "a measured one from the Crystallography Open Database", "before_relaxation": {"space_group": "P4/mmm", "cell": {"a": 2.722, "c": 3.7}, "sites": [["Fe", "1a", 0, 0, 0], ["Pt", "1d", 0.5, 0.5, 0.5]]}}, "measured": ["Measured at an unlisted temperature: a = 2.722 Å and c = 3.700 Å (Yuasa et al., Journal of the Physical Society of Japan 63, 3129, 1994; COD 1540807). The relaxed volume is 3.3% smaller."], "notes_on_the_results": {"notes": ["Relaxed FePt: space group P4/mmm, 2 atoms in the primitive cell, 13.26 Å³ per atom, 15.71 g/cm³", "Neighbours: Fe has 8 Pt at 2.63 Å and 4 Fe at 2.71 Å [cuboctahedron]. Pt has 8 Fe at 2.63 Å and 4 Pt at 2.71 Å [cuboctahedron].", "Formation energy: −0.185 eV per atom, from hcp Fe (space group P6_3/mmc, antiferromagnetic in AM05, unlike the real metal; AM05 puts this form 46 meV per atom lower than bcc Fe) and fcc Pt (space group Fm-3m).", "Magnetism: antiferromagnetic, with no net moment. Spins are parallel out to 2.71 Å, and opposed in all of the Fe–Fe pairs at 3.62 Å and in none at 3.83 Å. The spins form alternating (001) layers, 3.6 Å apart. The moments within atomic spheres, whose radii are about 0.4 of each atom's shortest bond and so grow with it, are Fe ±2.87 μB.", "This is the lowest state found from 11 collinear starts. On the structure relaxed from parallel spins, rougher runs with fewer k-points give the states these energies in meV per Fe, by the share of Fe–Fe pairs that are opposed: this order (none at 2.68 Å, all at 3.71 Å and none at 3.79 Å), −2.5; parallel, 0; none at 2.68 Å, half at 3.71 Å and none at 3.79 Å, +3.2; half at 2.68 Å, none at 3.71 Å and all at 3.79 Å, +11.5; all at 2.68 Å, all at 3.71 Å and none at 3.79 Å, +53. With each relaxed and with the full k-points, this state lies 10.8 meV per Fe below parallel spins. The list leaves out further states, from +28 up.", "Band gap (AM05): none, so it is a metal. The density of states at the Fermi level, averaged over about 0.1 eV, is 0.77 per eV per atom."]}, "run_times": {"this_calculation": ["VASP, AM05 single point, 17 runs (light settings): from 15 s (2 atoms, 1,372 k-points) to 2.3 min (4 atoms, 700 k-points, spin-polarised) on 16 vCPUs, summing to 13 min.", "The learned potential PET-OMat, finite-difference Hessian to precondition DFT's relaxation, 5 runs: from 8 s (2 atoms) to 10 s (4 atoms) on 4 vCPUs (AMD EPYC), summing to 46 s.", "VASP, AM05 relaxation, 5 runs (spin-polarised): from 95 s (4 atoms, 360 k-points, 4 steps) to 3.7 min (4 atoms, 1,960 k-points, 3 steps) on 16 vCPUs, summing to 13 min.", "VASP, AM05 single point with band energies (4 atoms, 1,960 k-points, bands at 205 k-points, spin-polarised): 92 s on 16 vCPUs (AMD EPYC).", "Together these used 7.5 vCPU-hours."]}}